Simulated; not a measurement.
{"formula": "CaAu5Ga2", "space_group": "Immm", "property": "plasma frequency and Fermi velocity", "method": {"name": "r²SCAN", "program": "The DFT code and BoltzTraP2 26.3.1", "known_error": "In our tests on 28 metals, its plasma frequencies missed the measured ones by 13% in the median and were mostly too high, most of all in the magnets Fe and FeSn, at 1.7 and 2.6 times the measured."}, "notes": ["BoltzTraP2 interpolated the bands from 4508 irreducible k-points. The sums over the Fermi surface are at 300 K, without spin–orbit coupling. The plasma frequency is Drude's, unscreened. All electrons are taken to have one mean free path λ, which isn't calculated. Correlations that make electrons heavier are left out."], "values": {"plasma_frequency_eV": 5.62, "rms_fermi_velocity_1e5_m_per_s": 8.36, "resistivity_times_mean_free_path_1e-16_ohm_m2": 13.5, "lowest_plasma_frequency_eV": 5.38, "highest_plasma_frequency_eV": 5.97, "resistivity_times_mean_free_path_along_best_axis_1e-16_ohm_m2": 11.5, "resistivity_times_mean_free_path_along_worst_axis_1e-16_ohm_m2": 15.8}, "structure": {"cell": {"a": 4.095, "b": 7.145, "c": 10.787}, "sites": [["Ca", "2a", 0, 0, 0], ["Au", "2d", 0.5, 0, 0.5], ["Au", "8l", 0, 0.2066, 0.3655], ["Ga", "4j", 0.5, 0, 0.2577]], "relaxed_in": "r²SCAN", "starting_structure": "a calculated one from the Alexandria database"}, "ground_state": {"method": "r²SCAN", "program": "dft", "energy_above_hull_meV_per_atom": 54, "magnetic_order": "none"}, "notes_on_the_results": {"notes": ["The plasma frequency is 5.97 eV along b, 5.50 along a and 5.38 along c, with a root mean square of 5.62. On their own k-mesh, these sums have 0.34 states per eV and atom at the Fermi level.", "The resistivity times λ is 11.5 × 10⁻¹⁶ Ω m² along b, 13.8 along a and 15.8 along c, with a harmonic mean of 13.5."]}, "run_times": {"this_property": ["r²SCAN single point with band energies (8 atoms, 300 k-points, bands at 98 k-points): 24 s on 4 vCPUs (AMD EPYC).", "r²SCAN single point with band energies, 12 runs (8 atoms, 300 k-points): from 15 s (bands at 221 k-points) to 27 s (bands at 1,127 k-points) on 16 vCPUs (AMD EPYC), summing to 3.9 min.", "BoltzTraP2, band interpolation and Boltzmann transport, 4 runs (8 atoms, 6 bands): from 10 s (221 irreducible k-points) to 26 s (1,513 irreducible k-points) on 4 vCPUs (AMD EPYC), summing to 59 s.", "BoltzTraP2, band interpolation and Boltzmann transport (8 atoms, 6 bands, 4,508 irreducible k-points): 66 s on 32 vCPUs (AMD EPYC).", "Together these used 1.7 vCPU-hours."]}}